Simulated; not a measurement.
{"formula": "C24H28B2N4Ni", "space_group": "P-1", "property": "relaxed structure and formation energy", "method": {"name": "r²SCAN+rVV10", "program": "dft", "known_error": "On molecular and organic crystals with hydrogen in our tests, none with a Hubbard U, it put 14 formation energies 0.1 eV per atom below their measured enthalpies, and made volumes 5% too small, on average. Its competing phases and elements may have used any of our builds. Put on one zero, their energies agreed within 0.13 meV per atom in nine of ten, but about one magnetic run in fifty ended in another state."}, "notes": ["The hull is built from a list of measured and predicted phases of these elements, in the same method. Most of those were relaxed by a learned potential and then loosely by DFT, which in a few left the potential's cell as it was.", "In our tests the cohesive energies of 22 transition metals missed by 0.4 eV per atom on average, and a compound carries its elements' errors in proportion.", "The formation energy leaves out zero-point energy, which matters with so much hydrogen.", "The cohesive energy is relative to free atoms, and not to free molecules.", "An organic compound can lie far above the hull and still keep, since its bonds change only over high barriers.", "The groups are judged by their atoms' distances, and leave out bonds to metals.", "A label such as N1 counts that element's sites, in the structure's order.", "Our list of phases has no other structure of this formula, so none was compared.", "In a crystal of molecules, the gap in r²SCAN+rVV10 was typically 35 to 45% narrower than by G₀W₀ in our tests."], "values": {"formation_energy_eV_per_atom": -0.053, "energy_above_hull_meV_per_atom": 212, "cohesive_energy_eV_per_atom": 4.92, "band_gap_eV": 2.28, "gap_is_direct": false, "least_direct_gap_eV": 2.29, "density_g_per_cm3": 1.42, "volume_Å3_per_atom": 8.97, "magnetic_order": "none", "covalent_groups_of_non_metals_per_formula_unit": {"C12H14BN2": 2}, "dimensions_of_bonding": 0, "is_polar": false, "nearest_neighbours_Å": {"H–C": 1.08, "N–C": 1.34, "B–C": 1.62, "N–Ni": 1.88}, "neighbours": {"N1 and N2": "2 C at 1.34 to 1.36 Å (122° apart) and 1 Ni at 1.88 to 1.89 Å", "H1, H2, H3, H4, H5, H6, H7, H8, H9, H10, H11, H12, H13 and H14": "1 C at 1.08 to 1.10 Å", "Ni": "4 N (2 at 1.88 and 2 at 1.89 Å) [NiN₄ square]", "B": "4 C (1 at 1.62, 2 at 1.63 and 1 at 1.64 Å)", "C1 and C6": "3 H at 1.09 to 1.10 Å and 1 B at 1.62 to 1.64 Å", "C2 and C9": "1 H at 1.08 Å, 1 N at 1.34 to 1.35 Å and 1 C at 1.38 Å (N–C–C 122°)", "C3 and C7": "1 N at 1.36 Å, 1 C at 1.40 Å (N–C–C 118°) and 1 B at 1.63 Å", "C4, C5, C8, C10, C11 and C12": "1 H at 1.08 Å and 2 C at 1.38 to 1.40 Å (C–C–C 118 to 121°)"}, "lowest_mixture_of_other_formulas": [{"formula": "CH4", "space_group": "I-43m", "share_of_atoms": 0.466, "formation_energy_eV_per_atom": -0.258, "structure_is_from": "the Materials Project"}, {"formula": "C", "share_of_atoms": 0.314}, {"formula": "NH3", "space_group": "P2_13", "share_of_atoms": 0.136, "formation_energy_eV_per_atom": -0.365, "structure_is_from": "the Materials Project"}, {"formula": "BN", "space_group": "P6_3/mmc", "share_of_atoms": 0.068, "formation_energy_eV_per_atom": -1.409, "structure_is_from": "the Materials Project"}, {"formula": "Ni", "share_of_atoms": 0.017}], "energy_above_that_mixture_meV_per_atom": 212}, "structure": {"cell": {"a": 7.461, "b": 8.663, "c": 9.251, "alpha": 115.77, "beta": 96.73, "gamma": 94.29}, "sites": [["N", "2i", 0.104, 0.1269, 0.2212], ["N", "2i", 0.2056, 0.8828, 0.9624], ["H", "2i", 0.0821, 0.3981, 0.9324], ["H", "2i", 0.0672, 0.3599, 0.2179], ["H", "2i", 0.1343, 0.2109, 0.9499], ["H", "2i", 0.1465, 0.2248, 0.7674], ["H", "2i", 0.1604, 0.7654, 0.4183], ["H", "2i", 0.2131, 0.5395, 0.5055], ["H", "2i", 0.2332, 0.6064, 0.2491], ["H", "2i", 0.2451, 0.9437, 0.7746], ["H", "2i", 0.2855, 0.0664, 0.5362], ["H", "2i", 0.3215, 0.388, 0.6704], ["H", "2i", 0.3802, 0.7997, 0.3756], ["H", "2i", 0.3921, 0.3756, 0.1319], ["H", "2i", 0.4463, 0.6463, 0.0944], ["H", "2i", 0.5075, 0.7804, 0.7049], ["Ni", "1a", 0, 0, 0], ["B", "2i", 0.1474, 0.8292, 0.2055], ["C", "2i", 0.0672, 0.2564, 0.8663], ["C", "2i", 0.12, 0.3008, 0.2929], ["C", "2i", 0.1627, 0.0387, 0.3041], ["C", "2i", 0.1999, 0.3998, 0.4535], ["C", "2i", 0.2398, 0.1354, 0.4683], ["C", "2i", 0.2376, 0.7467, 0.3192], ["C", "2i", 0.2567, 0.8039, 0.0562], ["C", "2i", 0.2601, 0.3147, 0.5433], ["C", "2i", 0.2944, 0.8748, 0.8414], ["C", "2i", 0.4039, 0.71, 0.0206], ["C", "2i", 0.4399, 0.7837, 0.8034], ["C", "2i", 0.4947, 0.6982, 0.8946]], "relaxed_in": "r²SCAN+rVV10", "before_relaxation": {"source": "a measured one from the Crystallography Open Database", "space_group": "P-1", "cell": {"a": 7.675, "b": 8.819, "c": 9.459, "alpha": 115.72, "beta": 96.89, "gamma": 94.02}, "sites": [["N", "2i", 0.1058, 0.1267, 0.2175], ["N", "2i", 0.2015, 0.8824, 0.9615], ["H", "2i", 0.0645, 0.3738, 0.9202], ["H", "2i", 0.0805, 0.3524, 0.2301], ["H", "2i", 0.1116, 0.209, 0.9318], ["H", "2i", 0.1202, 0.2252, 0.7741], ["H", "2i", 0.1794, 0.7733, 0.4006], ["H", "2i", 0.2087, 0.5111, 0.4907], ["H", "2i", 0.2397, 0.633, 0.2515], ["H", "2i", 0.2495, 0.9284, 0.7823], ["H", "2i", 0.2748, 0.0802, 0.5195], ["H", "2i", 0.3056, 0.3721, 0.6386], ["H", "2i", 0.3631, 0.8058, 0.3548], ["H", "2i", 0.4223, 0.36, 0.1279], ["H", "2i", 0.4338, 0.6585, 0.0771], ["H", "2i", 0.4879, 0.7817, 0.7245], ["Ni", "1a", 0, 0, 0], ["B", "2i", 0.1497, 0.8328, 0.2028], ["C", "2i", 0.0582, 0.2527, 0.8626], ["C", "2i", 0.1222, 0.2973, 0.2892], ["C", "2i", 0.1642, 0.0399, 0.2993], ["C", "2i", 0.1971, 0.3931, 0.4449], ["C", "2i", 0.2372, 0.1358, 0.4598], ["C", "2i", 0.2424, 0.7531, 0.3138], ["C", "2i", 0.2538, 0.8059, 0.054], ["C", "2i", 0.2549, 0.3106, 0.5319], ["C", "2i", 0.2877, 0.8732, 0.8423], ["C", "2i", 0.3965, 0.7139, 0.0171], ["C", "2i", 0.4297, 0.7853, 0.8065], ["C", "2i", 0.4835, 0.7028, 0.8947]]}}, "measured": ["Measured at an unlisted temperature: a = 7.675 Å, b = 8.819 Å, c = 9.459 Å, α = 115.72°, β = 96.89° and γ = 94.02° (Inorganic Chemistry, 1996; COD 4324042). The relaxed volume is 6.7% smaller. In the measured cell, the relaxed fractional coordinates put every atom but H within 0.10 Å of its measured place, and every H within 0.28 Å. A measured place of H is often rough, above all where it was found with X-rays, which hardly see H and put it too near the atom that it is bonded to."], "notes_on_the_results": {"notes": ["DFT reaches this structure both by itself and after a learned potential has taken the relaxation's first steps. No distortion of lower symmetry was looked for, except any that an order of spins or orbitals brings, so the crystal may be unstable against one.", "Its volume ends 7% smaller than in the measured structure from which it began. The calculation leaves out thermal and zero-point expansion.", "The strongest bonds, judged by their lengths, form separate NiB₂C₂₄N₄H₂₈ groups, and the shortest contact between those is H–H at 2.22 Å. Between atoms other than H it is N–C at 3.48 Å.", "The formation energy is relative to N₂ molecules, H₂ molecules, ferromagnetic fcc Ni, α-rhombohedral B and graphite.", "No moments survive from a start with parallel spins.", "The band gap is indirect, from Γ to the zone-boundary point k = (0.5, 0, −0.5). The least direct gap lies at the zone-boundary point k = (0.5, 0, −0.5). Here k is in the reciprocal axes of the conventional cell."]}, "run_times": {"relaxation_and_ground_state": ["The learned potential PET-OMat, first guess at the structure, which DFT may not use (59 atoms): 33 s on 4 vCPUs (Intel Xeon).", "r²SCAN+rVV10 single point, 2 runs (59 atoms, 18 k-points, spin-polarised): 14 to 15 s each on 16 vCPUs (AMD EPYC).", "r²SCAN+rVV10 relaxation, 4 runs (59 atoms): from 13 s (3×3×3 k-mesh, 2 steps) to 28 s (18 k-points, 11 steps) on 16 vCPUs, summing to 82 s.", "r²SCAN+rVV10 single point with band energies, 3 runs (59 atoms, 3×3×3 k-mesh): from 16 s (bands at 30 k-points) to 23 s (bands at 107 k-points) on 16 vCPUs (AMD EPYC), summing to 56 s.", "Together these used 47 vCPU-minutes."]}}